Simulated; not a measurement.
{"formula": "Ti2GaN", "space_group": "P6_3/mmc", "property": "lattice thermal conductivity", "of": {"temperature_K": 600}, "method": {"name": "the phonons' Boltzmann equation with three-phonon, four-phonon and isotope scattering but none by electrons, and wave-like tunnelling between branches, on forces from r²SCAN", "program": "The DFT code, phono3py 4.13 and FourPhonon 1.3, with our own scripts for the force constants", "known_error": "In our test on six metals, against the lattice's part in published calculations that have the electrons' scattering, three came within 15% and three were about 2 to 4 times too high, and four carbides and nitrides that we checked for their high values were 4 to 9 times too high."}, "notes": ["The crystal is taken as perfectly ordered, and any mixing of its elements on one kind of site, as in a solid solution, would usually lower the conductivity, and greatly if their masses differ widely.", "The conductivity is a mean over directions, for the perfect lattice as it is at 0 K, whether or not that survives to this temperature.", "The force constants were fitted to the forces in 78 randomly displaced supercells, without the long-range forces of Born charges, which need a gap.", "In r²SCAN the crystal has no gap, or one of under 0.1 eV. Heat that electrons carry, which is most of a good metal's, is left out, and so is their scattering of phonons. In our test, InAs, InSb and black phosphorus, whose calculated gaps are under 0.1 eV, came within 13% of their measured conductivities. Cu, TiC and θ-TaN came within 15% of the lattice's part in published calculations that have that scattering, but W was 4 times as high. Al was about 2 to 3.5 times as high as published even without it.", "The strongest bonds set the cubic forces' share, which says little of a loosely held atom.", "The carriers' medians are weighted by the heat that each mode carries, and that of the free path needn't be the product of the other two. These medians follow whichever modes still carry the heat, so more scattering can raise them.", "Branches are counted from the lowest at each wavevector.", "The phonons' mesh has 1,805 wavevectors, and a listed mode's share of the heat is that of all its equivalent wavevectors together. The modes nearest Γ also stand for the longer waves that the mesh misses, so their shares, and those of the lowest frequencies, depend on the mesh.", "Tunnelling between branches is in the conductivity, and is left out of the shares of the heat and of the medians. Tunnelling isn't calculated again for any figure in grains, with one isotope or without four-phonon scattering.", "The grains' walls are taken to scatter every phonon.", "The heat capacity and the diffusivity too are the vibrations' alone.", "The supercells' electrons are smeared by 0.2 eV, which weakens any anomaly that comes from the Fermi surface.", "Wavevectors q are in the reciprocal axes of the conventional cell."], "values": {"conductivity_W_per_m_K": 8.4, "conductivity_by_axis_W_per_m_K": {"a": 9.6, "b": 9.6, "c": 6.1}, "isotopically_pure_conductivity_W_per_m_K": 8.6, "conductivity_in_100_nm_grains_W_per_m_K": 5.8, "lattice_thermal_diffusivity_mm2_per_s": 2.8, "isochoric_heat_capacity_MJ_per_m3_K": 3.03, "heat_carriers": {"median_free_path_nm": 15, "median_speed_km_per_s": 3.6, "median_lifetime_ps": 4.4, "percent_of_heat_capacity_that_carries_half_the_heat": 1.6}, "frequency_below_which_heat_is_carried_cm-1": {"50%": 104, "90%": 255}, "percent_of_heat_by_frequency_cm-1": {"0 to 50": 29, "50 to 100": 21, "100 to 150": 12, "150 to 200": 13, "200 to 250": 14, "250 to 300": 10, "over 300": 2}, "percent_of_heat_by_branch": {"1": 17, "2": 13, "3": 17, "4": 4, "5": 9, "6": 4, "7 to 24": 37}, "modes_that_carry_the_most_heat": [{"branch": 3, "at": "q = (1/19, 0, 0)", "equivalent_wavevectors": 6, "frequency_cm-1": 48, "speed_km_per_s": 6.6, "lifetime_ps": 48, "percent_of_heat": 6.7}, {"branch": 1, "at": "q = (1/19, 0, 1/5)", "equivalent_wavevectors": 12, "frequency_cm-1": 35, "speed_km_per_s": 4.1, "lifetime_ps": 48, "percent_of_heat": 4.1}, {"branch": 3, "at": "q = (0, 0, 1/5)", "equivalent_wavevectors": 2, "frequency_cm-1": 36, "speed_km_per_s": 7.2, "lifetime_ps": 90, "percent_of_heat": 3.7}, {"branch": 2, "at": "q = (1/19, 0, 0)", "equivalent_wavevectors": 6, "frequency_cm-1": 33, "speed_km_per_s": 4.8, "lifetime_ps": 42, "percent_of_heat": 3.1}, {"branch": 3, "at": "q = (1/19, 0, 1/5)", "equivalent_wavevectors": 12, "frequency_cm-1": 63, "speed_km_per_s": 7.0, "lifetime_ps": 10, "percent_of_heat": 2.6}, {"branch": 2, "at": "q = (1/19, 0, 1/5)", "equivalent_wavevectors": 12, "frequency_cm-1": 37, "speed_km_per_s": 4.2, "lifetime_ps": 26, "percent_of_heat": 2.4}, {"branch": 1, "at": "q = (1/19, 0, 0)", "equivalent_wavevectors": 6, "frequency_cm-1": 29, "speed_km_per_s": 4.2, "lifetime_ps": 41, "percent_of_heat": 2.2}, {"branch": 1, "at": "q = (1/19, 0, 2/5)", "equivalent_wavevectors": 12, "frequency_cm-1": 49, "speed_km_per_s": 3.9, "lifetime_ps": 36, "percent_of_heat": 2.2}], "heat_capacity_weighted_anharmonic_linewidth_percent_of_frequency": 1.8, "cubic_forces_at_classical_thermal_displacements_percent_of_harmonic": 19, "four_phonon_percent_of_heat_carrying_phonons_scattering": 10, "tunnelling_percent_of_conductivity": 1}, "structure": {"cell": {"a": 2.997, "c": 13.263}, "sites": [["Ti", "4f", "1/3", "2/3", 0.5869], ["Ga", "2c", "1/3", "2/3", 0.25], ["N", "2a", 0, 0, 0]], "relaxed_in": "r²SCAN", "starting_structure": "a calculated one from the Materials Project"}, "ground_state": {"method": "r²SCAN", "program": "dft", "energy_above_hull_meV_per_atom": 0, "magnetic_order": "none"}, "notes_on_the_results": {"notes": ["The conductivity would be 14% higher without four-phonon scattering, and 4% lower in the relaxation-time approximation.", "Our own correction for the longest sound waves, which phono3py's mesh samples poorly, gives 11% of the conductivity.", "A separate calculation of its harmonic spectrum, by frozen waves, found no imaginary mode at its own wavevectors."]}, "run_times": {"this_property": ["Drawing of randomly displaced supercells: 1 s on 4 vCPUs (Intel Xeon).", "r²SCAN single point, 82 runs: from 9 s (24 atoms, 48 k-points) to 2.5 min (40 atoms, 105 k-points) on 16 vCPUs, summing to 34 min.", "phono3py and FourPhonon, phonon Boltzmann transport with three-phonon scattering and randomly sampled four-phonon processes, after a fit of force constants to given forces (8 atoms, 1,805 three-phonon q-points): 4.2 min on 16 vCPUs (AMD EPYC).", "Together these used 10 vCPU-hours."]}}